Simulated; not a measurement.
{"reaction": "Ba(OEt)2 → Ba(OH)(OEt) + C2H4", "what": "Loss of an alkene from OEt in diethoxobarium, in the gas", "ligands": {"OEt": "ethoxo", "OH": "hydroxo"}, "about": "Each species is calculated as one uncharged molecule in vacuum, in its lowest form found, whatever its form in a real solid, liquid or vapour. Molecules are chosen to fill series, and some have never been made.", "series": ["Loss of an alkene from OEt in M(OEt)2, in the gas", "Loss of an alkene from X in BaX2, in the gas"], "method": {"program": "The DFT code, in Gaussian basis sets, with all electrons and scalar relativity (X2C).", "structures": "Shapes, conformers and spins were searched with the learned potential OrbMol-v2. The lowest few of each spin were then relaxed in PBE0-D3(BJ), which also gave the harmonic vibrations. That used x2c-TZVPPall on C and H, and the energies' basis on other atoms.", "energies": "Single points on those structures, each with a search for lower electronic states, in x2c-TZVPPall (quadruple zeta from K on) with added diffuse functions, and with no counterpoise correction. Open shells are unrestricted, and so is a singlet where that lowers it. Each species has the spin that is lowest in ωB97M-V, which is the main method. ωB97M(2) is a double hybrid.", "CCSD(T)": "On restricted Hartree–Fock orbitals, in x2c-TZVPPall, plus MP2's change on going to x2c-QZVPPall with added diffuse functions. Hf to Hg instead have cc-pwCVTZ-PP and cc-pwCVQZ-PP, with core potentials. The valence is correlated, with any shells just under it, and the rest is frozen. It isn't extrapolated to a complete basis.", "thermal_terms": "An ideal gas at 1 bar, of rigid rotors with PBE0-D3(BJ)'s unscaled harmonic vibrations. The entropy of modes under about 100 cm⁻¹ is damped by Grimme's formula. Only one conformer counts, so entropies and free energies of floppy molecules are rough. All the methods share these terms, and the spin–orbit shift.", "charges_and_bond_orders": "Intrinsic charges and spin populations come from the DFT code's own form of intrinsic atomic orbitals, and bond orders are Wiberg–Mayer indices in similar orbitals.", "spin_orbit_coupling": "Its shift is that of self-consistent two-component PBE0, in a triple-zeta basis with spin–orbit core potentials on heavy atoms. A light degenerate radical has its first-order lowering instead, and a free F, Cl or Br atom has its hydride's shift plus that lowering (an atom's from the DFT code's built-in PBE atom)."}, "check_against_measurements": "This kind of step is unchecked, as the check had no such case. On 16 measured enthalpies of reductive elimination (of H2, CH4, SiH4 or a halogen, mostly from groups 13 and 14), ωB97M-V is off by a mean of 11 kJ/mol (3.7%), and passes the marks that were set beforehand.", "check_of_the_search": "Of 139 random reactions that were searched again, with 2.5 times the effort and other random starts, 0 of 263 species and 2 of 32 saddles came out over 4 kJ/mol lower. The largest fall in a barrier was 41 kJ/mol (13%). The reaction enthalpies moved by a mean of 0.1 kJ/mol (0.04%). That leaves out 1 whose repeat hadn't ended.", "products_less_reactants": {"enthalpy_at_298_K_kJ_per_mol": {"ωB97M-V": 55.5, "PBE0-D3(BJ)": 72.0, "r²SCAN-D4": 65.1, "ωB97M(2)": 57.5, "CCSD(T)": 52.0}, "agreement": "The 5 values agree on its sign. They span 20 kJ/mol, or 36% of ωB97M-V's.", "its_parts_kJ_per_mol": {"ωB97M-V electronic energy": 67.3, "spin–orbit shift": 0.0, "PBE0-D3(BJ) zero-point energy": -14.9, "heating to 298 K": 3.0}, "PBE0-D3(BJ)_entropy_at_298_K_J_per_mol_K": 160, "ωB97M-V_Gibbs_energy_at_1_bar_kJ_per_mol": {"298 K": 8, "500 K": -27, "700 K": -62}, "D3(BJ)_dispersion's_part_of_PBE0's_value_kJ_per_mol": 7.3}, "barrier": {"path": "One step, in the reactant's spin, in which a hydrogen moves from the alkyl group's second carbon to the ligand's donor atom, whose bond to that group breaks. No other mechanism was searched, and one may be faster.", "search": "It's the lowest found in 40 tries with the learned potential OrbMol-v2, refined in PBE0-D3(BJ). Only the potential's own saddle, which lies close by, was followed downhill to both sides.", "check_against_measurements": "This kind of step is unchecked, as the check had no such case. A check on 9 measured activation energies (of β-hydride elimination from alkyls of B, Al and Ga, and of the decay of SiH4, Si2H6 and GeH4) missed its marks, as only 5 gave a saddle in PBE0. With ωB97M-V added for such saddles, 9 of the same cases give one, and ωB97M-V is off by a mean of 10 kJ/mol (6.3%), and most on Si2H6, whose saddle lies under its products. Its changes between like molecules are 83% off, and too few are clear for a verdict.", "from_the_separate_reactants_to_the_saddle_without_tunnelling": {"enthalpy_at_298_K_kJ_per_mol": {"ωB97M-V": 247.5, "PBE0-D3(BJ)": 246.6, "r²SCAN-D4": 244.0, "ωB97M(2)": 250.5, "CCSD(T)": 249.0}, "agreement": "The 5 values agree on its sign. They span 7 kJ/mol, or 3% of ωB97M-V's.", "its_parts_kJ_per_mol": {"ωB97M-V electronic energy": 264.2, "spin–orbit shift": 0.1, "PBE0-D3(BJ) zero-point energy": -17.1, "heating to 298 K": 0.3}, "PBE0-D3(BJ)_entropy_at_298_K_J_per_mol_K": 7, "ωB97M-V_Gibbs_energy_at_1_bar_kJ_per_mol": {"298 K": 245, "500 K": 244, "700 K": 243}, "D3(BJ)_dispersion's_part_of_PBE0's_value_kJ_per_mol": 0.8}, "saddle_in_PBE0-D3(BJ)": {"imaginary_wavenumber_cm⁻¹": 753, "breaking": [{"bond": "C–H", "length_Å": 1.692, "order": 0.3}, {"bond": "O–C", "length_Å": 1.527, "order": 0.78}], "forming": [{"bond": "O–H", "length_Å": 1.076, "order": 0.55}], "moving_hydrogen's_intrinsic_charge_e": 0.31, "centre's_intrinsic_charge_e": 1.89, "atoms_Å": "Ba 0.000 0.000 0.000; C 4.030 -1.669 -1.518; C 3.331 -0.457 -1.973; O 2.123 -0.443 -1.040; H 4.989 -1.512 -1.030; H 2.605 -1.331 -0.670; H 4.049 -2.500 -2.219; H 2.920 -0.481 -2.985; H 3.843 0.492 -1.803; C -1.235 4.070 -0.874; C -1.925 2.767 -1.231; O -1.274 1.666 -0.691; H -0.209 4.075 -1.248; H -1.760 4.927 -1.304; H -1.202 4.200 0.211; H -1.978 2.682 -2.328; H -2.967 2.806 -0.877"}}, "rates": {"method": "Transition-state theory for this one path, with no tunnelling or recrossing. It's capped where the step or its reverse would outrun the collisions of hard spheres 5 Å across. It's the forward rate alone, in the high-pressure limit, so a small molecule at a reactor's pressure can be far slower, and a surface far faster. The rates aren't checked against measurements, and an error of 10 kJ/mol changes one 8-fold at 300 °C. The methods share their entropies, whose error can be tenfold too, and isn't in the spread.", "200 °C": {"log10_of_the_rate_per_s": {"ωB97M-V": -14.0, "PBE0-D3(BJ)": -13.9, "r²SCAN-D4": -13.6, "ωB97M(2)": -14.3, "CCSD(T)": -14.1}, "spread_across_methods_in_powers_of_ten": 0.7, "in_ωB97M-V": {"set_by": "the saddle", "ΔH_kJ_per_mol": 248, "log10_of_the_prefactor_of_exp(−ΔH/RT)_per_s": 13.4}}, "300 °C": {"log10_of_the_rate_per_s": {"ωB97M-V": -9.1, "PBE0-D3(BJ)": -9.1, "r²SCAN-D4": -8.8, "ωB97M(2)": -9.4, "CCSD(T)": -9.3}, "spread_across_methods_in_powers_of_ten": 0.6, "in_ωB97M-V": {"set_by": "the saddle", "ΔH_kJ_per_mol": 248, "log10_of_the_prefactor_of_exp(−ΔH/RT)_per_s": 13.5}}, "400 °C": {"log10_of_the_rate_per_s": {"ωB97M-V": -5.7, "PBE0-D3(BJ)": -5.7, "r²SCAN-D4": -5.5, "ωB97M(2)": -6.0, "CCSD(T)": -5.9}, "spread_across_methods_in_powers_of_ten": 0.5, "in_ωB97M-V": {"set_by": "the saddle", "ΔH_kJ_per_mol": 248, "log10_of_the_prefactor_of_exp(−ΔH/RT)_per_s": 13.5}}}, "species": [{"species": "Ba(OEt)2", "name": "diethoxobarium", "formula": "C4H10BaO2", "spin": "singlet", "starts_relaxed": {"by the learned potential": 32, "by DFT, until clearly higher": 3}, "in_PBE0-D3(BJ)": {"bonds_to_the_centre": [{"ligand": "OEt", "count": 2, "distances_Å": {"Ba–O": 2.253}, "bond_order": 0.33, "relaxed_force_constant_N_per_m": 175, "ligand's_intrinsic_charge_e": -0.97}], "angles_degrees": {"O–Ba–O": [119]}, "centre's_charge_e": {"intrinsic": 1.95, "Bader": 1.58}, "dipole_moment_D": 5.55, "highest_filled_level_eV": -6.12, "orbital_gap_eV": 5.01, "zero_point_energy_kJ_per_mol": 360.0, "entropy_at_298_K_J_per_mol_K": 455, "strongest_harmonic_infrared_bands_[cm⁻¹,km/mol]": [[322, 196], [1171, 413], [1193, 240], [2932, 362], [3107, 198]], "atoms_Å": "Ba 0.000 0.000 0.000; C 4.094 0.636 0.939; C 3.573 -0.507 0.084; O 2.194 -0.513 -0.005; H 3.778 1.596 0.524; H 3.697 0.563 1.955; H 5.186 0.628 0.997; H 3.940 -1.458 0.507; H 4.029 -0.431 -0.918; C 0.576 3.917 1.512; C -0.668 3.462 0.766; O -0.628 2.117 0.447; H 1.469 3.739 0.908; H 0.531 4.984 1.752; H 0.686 3.360 2.446; H -0.775 4.076 -0.143; H -1.552 3.690 1.386"}}, {"species": "Ba(OH)(OEt)", "name": "ethoxo(hydroxo)barium", "formula": "C2H6BaO2", "spin": "singlet", "starts_relaxed": {"by the learned potential": 32, "by DFT, until clearly higher": 3}, "in_PBE0-D3(BJ)": {"bonds_to_the_centre": [{"ligand": "OH", "count": 1, "distances_Å": {"Ba–O": 2.251}, "bond_order": 0.35, "relaxed_force_constant_N_per_m": 178, "ligand's_intrinsic_charge_e": -0.98}, {"ligand": "OEt", "count": 1, "distances_Å": {"Ba–O": 2.259}, "bond_order": 0.32, "relaxed_force_constant_N_per_m": 173, "ligand's_intrinsic_charge_e": -0.97}], "angles_degrees": {"O–Ba–O": [123]}, "centre's_charge_e": {"intrinsic": 1.95, "Bader": 1.6}, "dipole_moment_D": 4.83, "highest_filled_level_eV": -6.14, "orbital_gap_eV": 5.08, "zero_point_energy_kJ_per_mol": 211.0, "entropy_at_298_K_J_per_mol_K": 395, "strongest_harmonic_infrared_bands_[cm⁻¹,km/mol]": [[347, 126], [381, 140], [453, 111], [1184, 339], [2930, 174]], "atoms_Å": "Ba 0.000 0.000 0.000; O -1.848 0.674 1.094; H -2.601 0.758 1.676; C 0.398 -4.083 1.319; C 1.534 -3.140 0.956; O 1.081 -1.923 0.486; H 0.775 -5.040 1.691; H -0.228 -4.278 0.444; H -0.233 -3.638 2.092; H 2.173 -3.636 0.205; H 2.172 -3.004 1.846"}}, {"species": "C2H4", "name": "ethylene", "formula": "C2H4", "smiles": "C=C", "spin": "singlet"}], "run_times": ["search over shapes, conformers and spins, with the learned potential OrbMol-v2, 3 runs (6 to 17 atoms): 14 to 73 s each on 4 vCPUs (AMD EPYC).", "PBE0-D3(BJ) relaxations and vibrations, in the DFT code (17 atoms): 303 s on 8 vCPUs (AMD EPYC).", "single points in four functionals, with PBE0's charges and bond orders, in the DFT code, 2 runs (17 atoms): 140 to 283 s each on 8 vCPUs (AMD EPYC).", "PBE0-D3(BJ) relaxations and vibrations, in the DFT code, 2 runs (6 to 11 atoms): 10 to 235 s each on 4 vCPUs (AMD EPYC).", "single points in four functionals, with PBE0's charges and bond orders, in the DFT code, 2 runs (6 to 11 atoms): 17 to 115 s each on 4 vCPUs (AMD EPYC).", "PBE0 single points without and with spin–orbit coupling, in the DFT code, 2 runs (17 atoms): 10 to 14 s each on 8 vCPUs (AMD EPYC).", "CCSD(T) in a triple-zeta basis, and MP2 in a quadruple-zeta one, in the DFT code, 3 runs (11 to 17 atoms): 60 to 417 s each on 16 vCPUs (AMD EPYC).", "PBE0 single points without and with spin–orbit coupling, in the DFT code, 2 runs (6 to 11 atoms): 3 to 7 s each on 4 vCPUs (AMD EPYC).", "CCSD(T) in a triple-zeta basis, and MP2 in a quadruple-zeta one, in the DFT code (6 atoms): 5 s on 4 vCPUs (AMD EPYC).", "search for the saddle point, with the learned potential OrbMol-v2 (17 atoms): 341 s on 4 vCPUs (AMD EPYC).", "PBE0-D3(BJ) saddle search and vibrations, in the DFT code (17 atoms): 736 s on 8 vCPUs (AMD EPYC)."]}